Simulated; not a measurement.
{"formula": "Sr2Ag3In4Ga", "space_group": "P-4m2", "property": "relaxed structure and formation energy", "method": {"name": "r²SCAN", "program": "dft", "known_error": "On alloys and other crystals with few anions or none in our tests, it missed measured formation enthalpies by 0.05 eV per atom and volumes by 1.5% on average. Its competing phases and elements may have used any of our builds. Put on one zero, their energies agreed within 0.13 meV per atom in nine of ten, but about one magnetic run in fifty ended in another state."}, "notes": ["A learned potential took the relaxation's first steps, and DFT finished it. No distortion of lower symmetry was looked for, except any that an order of spins or orbitals brings, so the crystal may be unstable against one.", "The hull is built from a list of measured and predicted phases of these elements, in the same method. Most of those were relaxed by a learned potential and then loosely by DFT, which in a few left the potential's cell as it was.", "In our tests the cohesive energies of 22 transition metals missed by 0.4 eV per atom on average, and a compound carries its elements' errors in proportion.", "The states at the Fermi level are averaged over about 0.1 eV.", "A label such as Ag1 counts that element's sites, in the structure's order.", "The formation energy is relative to fcc Sr (ferromagnetic in r²SCAN, unlike the real metal; the moments lower that metal by about 8 meV per Sr atom), fcc Ag, tetragonal In and α-Ga.", "Our list of phases has no other structure of this formula, so none was compared."], "structure": {"cell": {"a": 4.607, "c": 11.875}, "sites": [["Sr", "2g", 0, 0.5, 0.2461], ["Ag", "1a", 0, 0, 0], ["Ag", "2g", 0, 0.5, 0.6392], ["In", "1c", 0.5, 0.5, 0.5], ["In", "1d", 0, 0, 0.5], ["In", "2g", 0, 0.5, 0.8687], ["Ga", "1b", 0.5, 0.5, 0]], "relaxed_in": "r²SCAN", "before_relaxation": {"source": "a calculated one from the Alexandria database", "space_group": "P-4m2", "cell": {"a": 4.628, "c": 12.082}, "sites": [["Sr", "2g", 0, 0.5, 0.2484], ["Ag", "1a", 0, 0, 0], ["Ag", "2g", 0, 0.5, 0.6408], ["In", "1c", 0.5, 0.5, 0.5], ["In", "1d", 0, 0, 0.5], ["In", "2g", 0, 0.5, 0.8674], ["Ga", "1b", 0.5, 0.5, 0]]}}, "values": {"formation_energy_eV_per_atom": -0.362, "energy_above_hull_meV_per_atom": 36, "cohesive_energy_eV_per_atom": 2.83, "band_gap_eV": 0.0, "states_at_fermi_level_per_eV_per_atom": 0.42, "unenhanced_sommerfeld_coefficient_mJ_per_K2_per_mol_of_atoms": 0.99, "density_g_per_cm3": 6.77, "volume_Å3_per_atom": 25.21, "magnetic_order": "none", "dimensions_of_bonding": 3, "is_polar": false, "nearest_neighbours_Å": {"Ag–In": 2.73, "In–Ga": 2.78, "Sr–Ag": 3.53}, "neighbours": {"Sr": "6 Ag (4 at 3.53 and 2 at 3.72 Å), 8 In (4 at 3.53 and 4 at 3.79 Å) and 2 Ga at 3.72 Å", "Ag1": "4 In at 2.78 Å, 4 Ga at 3.26 Å and 4 Sr at 3.72 Å [distorted cuboctahedron]", "Ag2": "5 In (1 at 2.73 and 4 at 2.84 Å) and 4 Sr at 3.53 Å", "In1 and In2": "4 Ag at 2.84 Å, 4 In at 3.26 Å and 4 Sr at 3.79 Å [distorted cuboctahedron]", "In3": "3 Ag (1 at 2.73 and 2 at 2.78 Å), 2 Ga at 2.78 Å and 4 Sr at 3.53 Å", "Ga": "4 In at 2.78 Å, 4 Ag at 3.26 Å and 4 Sr at 3.72 Å [distorted cuboctahedron]"}, "lowest_mixture_of_other_formulas": [{"formula": "SrIn2", "space_group": "P6_3/mmc", "share_of_atoms": 0.5, "formation_energy_eV_per_atom": -0.621, "structure_is_from": "the Materials Project"}, {"formula": "Ag7In", "space_group": "Fm-3m", "share_of_atoms": 0.333, "formation_energy_eV_per_atom": -0.032, "structure_is_from": "Alexandria"}, {"formula": "SrGa4", "space_group": "I4/mmm", "share_of_atoms": 0.125, "formation_energy_eV_per_atom": -0.479, "structure_is_from": "the Materials Project"}, {"formula": "SrAgIn3", "space_group": "I4mm", "share_of_atoms": 0.042, "formation_energy_eV_per_atom": -0.415, "structure_is_by_analogy": true}], "energy_above_that_mixture_meV_per_atom": 36}, "notes_on_the_results": {"notes": ["No lower state came from starting with parallel spins."]}, "run_times": {"relaxation_and_ground_state": ["The learned potential PET-MAD, first guess at the structure, which DFT may not use (10 atoms): 12 s on 4 vCPUs (AMD EPYC).", "r²SCAN single point, 5 runs (10 atoms): from 14 s (128 k-points, light settings) to 25 s (384 k-points) on 4 vCPUs (AMD EPYC), summing to 1.7 min.", "r²SCAN relaxation (10 atoms, 144 k-points, 4 steps): 24 s on 4 vCPUs (AMD EPYC).", "r²SCAN single point with band energies (10 atoms, 196 k-points, bands at 101 k-points): 18 s on 16 vCPUs (AMD EPYC).", "Together these used 14 vCPU-minutes."]}}